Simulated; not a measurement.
{"formula": "Zn4In2Ga5", "space_group": "P-1", "property": "Bader charges", "method": {"name": "r²SCAN, with Bader's analysis of the density", "program": "our DFT code", "known_error": "In our tests on over 100 crystals, our DFT code's and VASP's mean charges of an element differed by 0.01 e in the median, and by about 0.3 e at most, in perchlorates, where our DFT code's match a calculation with all the electrons."}, "notes": ["Sites are numbered by element in the order of the structure's list, and are given only where an element's atoms differ by 0.05 e or more.", "A Bader charge is not an oxidation state: in a salt it's usually smaller, and in an alloy it also counts how the atoms share the space.", "Our own script averages the atoms' charges, and gives any maximum of the density on a bond between two like atoms of a non-metal or metalloid to those atoms.", "Electrons between the atoms, as in an electride, count as an atom's unless the density has a maximum there."], "caution": "The crystal's structure or ground state is in some doubt; see the notes after the results.", "structure": {"cell": {"a": 5.736, "b": 6.058, "c": 7.243, "alpha": 80.38, "beta": 121.76, "gamma": 104.46}, "sites": [["Zn", "2i", 0.3131, 0.3337, 0.5091], ["Zn", "2i", 0.4904, 0.042, 0.8131], ["In", "2i", 0.1501, 0.7905, 0.4211], ["Ga", "1a", 0, 0, 0], ["Ga", "2i", 0.152, 0.6802, 0.8537], ["Ga", "2i", 0.3727, 0.3882, 0.1568]], "relaxed_in": "r²SCAN", "starting_structure": "a calculated one from the Alexandria database"}, "values": {"mean_charges_e": {"Zn": -0.07, "In": 0.3, "Ga": -0.06}, "charges_of_unlike_sites_e": {"Zn1": -0.12, "Zn2": -0.02, "Ga1": -0.12, "Ga2": -0.08, "Ga3": -0.01}, "mean_basin_volumes_Å3": {"Zn": 16.7, "In": 23.1, "Ga": 18.8}}, "ground_state": {"method": "r²SCAN", "program": "our DFT code", "energy_above_hull_meV_per_atom": 72, "magnetic_order": "none"}, "notes_on_the_results": {"notes": ["The remaining notes are on the crystal's structure and ground state.", "The crystal's relaxation moved far from the starting structure."]}, "run_times": {"this_property": ["Our DFT code, r²SCAN single point with Bader charges (11 atoms, 490 k-points): 27 s on 16 vCPUs (AMD EPYC)."]}}